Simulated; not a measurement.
{"formula": "SrAuF6", "space_group": "C2/m", "property": "electric field gradients and quadrupole couplings", "method": {"name": "r²SCAN", "program": "dft", "known_error": "These runs use the DFT code's usual PAW data, as the ground state did."}, "notes": ["The gradients are for atoms at rest. Vzz is the tensor's principal value of largest size. A coupling is the size of eQVzz/h, for the isotope's tabulated quadrupole moment Q (Stone, IAEA, INDC(NDS)-0833, 2021). A site's number counts its element's sites in the structure's order.", "Spin–orbit coupling is left out, which can move the gradients at and beside Au. In our tests it moved some heavy elements' by next to nothing, and Bi's in Bi₂Se₃ by over half.", "The gradients are those of the magnetic state, whose order, uneven filling of the orbitals or slight distortion can give a site a gradient or an asymmetry that the structure's symmetry forbids. Where it makes a site's atoms differ, the largest is given. An NQR line leaves out the hyperfine field of that order, which would split it.", "The remaining notes are on the crystal's structure and ground state.", "r²SCAN can choose the wrong magnetic order, or give one to a crystal that really has none."], "caution": "The crystal's structure or ground state is in some doubt; see the notes after the results.", "structure": {"cell": {"a": 6.423, "b": 6.514, "c": 5.766, "beta": 109.18}, "sites": [["Sr", "2a", 0, 0, 0], ["Au", "2d", 0, 0.5, 0.5], ["F", "4i", 0.1987, 0, 0.4862], ["F", "8j", 0.1115, 0.3037, 0.7945]], "relaxed_in": "r²SCAN", "starting_structure": "a calculated one from the Alexandria database"}, "values": {"sites": {"Sr": {"Vzz_1e21_V_per_m2": -3.74, "asymmetry": 0.69, "isotope": "87Sr", "quadrupole_coupling_size_MHz": 27.6, "highest_NQR_line_MHz": 4.42}, "Au": {"Vzz_1e21_V_per_m2": 21.2, "asymmetry": 0.43, "Vzz_axis": "towards a neighbouring F", "isotope": "197Au", "quadrupole_coupling_size_MHz": 280, "highest_NQR_line_MHz": 144}, "F1": {"Vzz_1e21_V_per_m2": 26.2, "asymmetry": 0.1}, "F2": {"Vzz_1e21_V_per_m2": 18.5, "asymmetry": 0.21}}}, "ground_state": {"method": "r²SCAN", "program": "dft", "energy_above_hull_meV_per_atom": 39, "magnetic_order": "antiferromagnetic"}, "notes_on_the_results": {"notes": ["By Löwdin's projections in the DFT code, Au's d orbitals hold 8.54 electrons, and dxy + dx²−y² − (dxz + dyz)/2 − dz² is +0.40, with z along the axis of Vzz. These counts move charge from anions to cations, so they compare only between sites with like neighbours, and to about 0.03 electron. A positive imbalance makes Vzz more positive, but uneven p orbitals, which aren't counted, often outweigh it.", "The gradient at Au is less sure than the known error says. Those of linear gold(I) were 11 to 38% too small, and those of square-planar gold(III) up to 1.9 mm/s off, most of all where the measured one is near zero.", "The remaining notes are on the crystal's structure and ground state.", "Without a U, the gap in r²SCAN of a compound with moments on an open d shell can be several times too narrow."]}, "run_times": {"this_property": ["r²SCAN single point with electric field gradients (16 atoms, 192 k-points, spin-polarised): 28 s on 4 vCPUs (Intel Xeon).", "r²SCAN single point (16 atoms, 192 k-points, spin-polarised): 10 s on 16 vCPUs (AMD EPYC).", "Together these used 4.5 vCPU-minutes."]}}